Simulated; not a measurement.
{"formula": "BaV2TeO8", "space_group": "P2_1/c", "property": "point defect", "of": {"defect": "Mo on V's site", "site": ["V", "4e", 0.494, 0.1595, 0.4124]}, "method": {"name": "r²SCAN supercell at one k-point, searched from several starting structures in PBEsol, relaxed in VASP, given its energies by single points in our DFT code, corrected for its size, and set against HSE06's band edges", "program": "VASP 6.6.1 for the supercells' structures, with our DFT code for their energies, our DFT code for the band edges and the permittivity, and pydefect 0.10.1 for the correction", "known_error": "Twenty donors' levels were 0.15 eV from measured ones on average, but the seven deeper than 0.1 eV were 0.4 off and the worst 1.4; formation energies were 0.5 eV off for Schottky and Frenkel pairs, nearly all in halides, and a like calculation of neutral oxygen vacancies was 0.8 eV off. All those tests but the oxygen vacancies' had VASP's energies for the supercells, and not our DFT code's. The cells weren't relaxed again in our DFT code, which would usually change the energies only slightly. A capture's relaxation and emission peak are more sensitive to that."}, "notes": ["Charges from +1 to −1 were calculated, in a supercell of 96 atoms whose images lie 11.2 Å apart. There, at one mean-value k-point, away from Γ, VASP relaxed twelve defect structures with PBEsol, and then, with r²SCAN, the best at each charge that the defect held. A relaxation stops, often at its first step in the second functional, once it is predicted to gain under 4 meV more in the first or 8 meV in the second, and that gain is counted. One that runs out of steps may have up to 50 meV left. The size correction (after Kumagai and Oba) uses a static permittivity of 8 to 21 by axis. Of two sites it is on the one that is lowest at a charge of +1, by 0.08 eV in PBEsol. Its other charges were started only there, and on another site its levels may differ.", "Where Mo has a partly filled d or f shell, its levels are less sure, since r²SCAN misplaces such a shell.", "The remaining notes are on the crystal's structure and ground state.", "In our tests on thirteen oxides of pentavalent V, the gap in r²SCAN was from 13% narrower than the measured one to 30% wider, and more often wider."], "caution": "Some of these results are doubtful; see the notes after them.", "structure": {"cell": {"a": 9.675, "b": 5.625, "c": 14.302, "beta": 111.8}, "sites": [["Ba", "4e", 0.2533, 0.1867, 0.161], ["V", "4e", 0.0185, 0.1508, 0.3649], ["V", "4e", 0.494, 0.1595, 0.4124], ["Te", "4e", 0.2161, 0.6666, 0.4079], ["O", "4e", 0.0674, 0.1277, 0.2662], ["O", "4e", 0.0749, 0.6202, 0.937], ["O", "4e", 0.1043, 0.0994, 0.941], ["O", "4e", 0.1638, 0.6712, 0.1733], ["O", "4e", 0.3457, 0.6126, 0.5439], ["O", "4e", 0.3626, 0.1372, 0.8595], ["O", "4e", 0.3737, 0.543, 0.9543], ["O", "4e", 0.487, -0.0103, 0.6807]], "relaxed_in": "r²SCAN", "starting_structure": "a measured one from the Crystallography Open Database"}, "values": {"host_band_gap_eV": 3.88, "stable_charges": [1, 0, -1], "transition_levels": [{"charges": "+1/0", "above_valence_band_eV": 2.65, "below_conduction_band_eV": 1.23}, {"charges": "0/-1", "above_valence_band_eV": 3.15, "below_conduction_band_eV": 0.73}], "formation_energy_with_fermi_level_at_valence_band_top_eV": {"+1": -1.48, "0": 1.17, "-1": 4.33}, "formation_energy_with_fermi_level_in_mid_gap_eV": 0.46, "growth_for_these_energies": {"favours_the_defect": "most", "chemical_potentials_from_elements_at_0_K_eV": {"Mo": -3.87, "V": -4.81}, "in_equilibrium_with": ["solid BaV₂O₆ from the Materials Project", "solid BaMoO₄ from the Materials Project", "solid BaV₃O₈ from the Materials Project"]}, "unpaired_electrons": {"+1": 0, "0": 1, "-1": 0}, "capture_of_a_carrier": {"charge_before": 0, "captures": "hole", "zero_phonon_line_eV": 2.65, "relaxation_energy_eV": 1.11, "mean_phonon_energy_meV": 70, "huang_rhys_factor": null, "classical_barrier_to_nonradiative_capture_eV": 0.54, "emission_peak_if_radiative_eV": 1.54, "emission_width_at_300_K_eV": 0.7}}, "ground_state": {"method": "r²SCAN", "program": "our DFT code", "energy_above_hull_meV_per_atom": 3, "magnetic_order": "none"}, "notes_on_the_results": {"notes": ["Aligned by the mean electrostatic potential, HSE06's valence-band top lies 0.50 eV below r²SCAN's, and its conduction-band bottom 0.56 eV above r²SCAN's, whose gap is 2.82 eV with the supercell's settings. These values leave out spin–orbit coupling, which hardly changes the ground state's gap. Unless it is said below, a deep level stays put while those edges move, so its depth changes by that edge's shift.", "The formation energies and levels are from single points in our DFT code with r²SCAN, at the same k-point, on the structures that VASP relaxed: the perfect cell's and the defect's at charges of +1, 0 and −1. The elements' energies are our DFT code's too, as the chemical potentials are. The structures, the spins, the orbitals that decide which states count and the relaxation that follows a capture are VASP's. So are r²SCAN's own gap and band edges above, and the energy by which the perfect crystal traps a carrier, which therefore compares only roughly with the energies here.", "At a charge of +1, it has 5 O at 1.72 to 2.02 Å, where V had 5 O at 1.64 to 1.97 Å. At a charge of 0, with one unpaired electron and 84% of the atoms' spin on one V, it has 5 O at 1.72 to 1.99 Å, where V had 5 O at 1.64 to 1.97 Å. At a charge of −1, it has 5 O at 1.72 to 2.02 Å, where V had 5 O at 1.64 to 1.97 Å, and lies 0.3 Å off the site.", "These energies put the crystal 3 meV per atom above its competing phases of other formulas, which is within the functional's error, so it is taken as level with them, which narrows the chemical potentials' range or fixes them.", "At a charge of 0 the defect can capture a hole from the valence-band top, which frees 2.65 eV. The atoms then move, by 4.6 amu^½ Å in mass-weighted distance, and give 1.11 eV to phonons, so the emission peaks at 1.54 eV. Of that relaxation, 0.25 eV is the correction for the cell's size, mostly for the ions' polarisation beyond it. The motion and its forces are only those within the cell. By the forces that set off that motion, the phonons' mean energy is 70 meV, and so the Huang–Rhys factor is 16. That makes the band 0.66 eV wide at half its height in the cold, and 0.70 eV at 300 K. The two states' parabolas cross 0.54 eV up, which is the classical barrier to capture without light. Any error in HSE06's gap passes into these energies. Stiff modes rule the phonons' mean energy, and far softer ones the atoms' motion, so that Huang–Rhys factor can't be trusted. This isn't the light of a transition within Mo's own d or f shells, which wasn't calculated. The hole is taken from its band's edge, though by this method it first traps itself in this crystal, by 0.61 eV, which would lower the zero-phonon line by as much. In our tests in GaN, this method's emission peaks were 0.15 to 0.9 eV too low.", "O₂ is taken as no richer than at 1000 K and 1 bar, and all else is at 0 K. With the Fermi level less than 1.48 eV above the valence-band top its energy is below zero, so it would form until it had pushed the Fermi level back.", "By this method, the last electron at a charge of −1 is bound hardly more deeply, if at all, than one that traps itself in the perfect crystal, which gains 1.21 eV with its self-interaction avoided. So it may belong or pass to the host, and that charge may not be stable. Each charge's spin was chosen at a k-point that splits degenerate levels, and in PBEsol unless another came close there, so a higher one may be the true one. Only the nearest neighbours are listed, so longer bonds may be left out. In such a compound of V, HSE06's gap may be too wide as well as too narrow, and the levels' depths err with it. The edges' error also passes into the formation energies of charged states, and of those with a shallow or localised carrier."]}, "run_times": {"this_property": ["Our DFT code, r²SCAN single point (48 atoms, 12 k-points): 24 s on 4 vCPUs (AMD EPYC).", "Our DFT code, HSE06 single point with band energies (48 atoms, 12 k-points, bands at 1 k-point): 4.2 min on 32 vCPUs (AMD EPYC).", "Our DFT code, r²SCAN single point with band energies (48 atoms, 30 k-points, bands at 4 k-points): 15 s on 16 vCPUs (AMD EPYC).", "Our DFT code, r²SCAN DFPT Γ-point phonons, permittivity and Born charges with their ground state (48 atoms, 24 k-points, further k-points of its own for the field's response): 4.9 min on 16 vCPUs (AMD EPYC).", "pydefect, finite-size charge corrections, 13 runs: 2 to 3 s each on 4 vCPUs, summing to 31 s.", "Our DFT code, r²SCAN single point, 4 runs (96 atoms, 1 k-point): from 64 s (charged cell) to 2.4 min (spin-polarised) on 4 vCPUs (Intel Xeon), summing to 6.4 min.", "Its runs, timed or not, include those on the perfect crystal, and any on an element, but not those behind its hull of competing phases."]}}